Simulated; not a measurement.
{"formula": "Ra4CaMn2MoO12", "space_group": "R3m", "property": "effective masses", "method": {"name": "r²SCAN+U without spin–orbit coupling or phonons, as the bare bands' conductivity masses, averaged over each edge's carriers at 300 K", "program": "The DFT code and BoltzTraP2 26.3.1"}, "notes": ["A carrier's mass is the harmonic mean over directions.", "The distance to the next band is the least at one k-point, among the states within 0.1 eV of the edge.", "The masses are averaged over magnetic domains.", "Spin–orbit coupling on its heavy atoms can change the masses markedly.", "The moments are held in their order, which a real crystal may have lost at 300 K. Another order, even of nearly the same energy, can halve or double a heavy mass.", "Values are capped at 50 mₑ. A heavier mass is only rough, and the interpolation's noise can make it far too light.", "These masses can depend strongly on the U, and with the same U two codes differed by a quarter in one of our tests. Real carriers in such a crystal may hop as small polarons, which are left out.", "The remaining notes are on the crystal's structure and ground state.", "Nearly all the compounds of Ra from which the hull is built are copies of like elements' compounds, so a missing competing phase is likelier than usual.", "In our tests on oxides, the gap in r²SCAN with a U missed measured ones by 0.5 eV on average, and was about as often too wide as too narrow.", "r²SCAN+U can choose the wrong magnetic order, or give one to a crystal that really has none."], "caution": "Some of these results are doubtful; see the notes after them.", "structure": {"cell": {"a": 5.963, "c": 29.217}, "sites": [["Ra", "3a", 0, 0, 0], ["Ra", "3a", 0, 0, 0.1457], ["Ra", "3a", 0, 0, 0.4071], ["Ra", "3a", 0, 0, 0.5724], ["Ca", "3a", 0, 0, 0.2828], ["Mn", "3a", 0, 0, 0.6892], ["Mn", "3a", 0, 0, 0.7759], ["Mo", "3a", 0, 0, 0.8679], ["O", "9b", 0.1435, 0.8565, 0.7367], ["O", "9b", 0.1555, 0.8445, 0.8977], ["O", "9b", 0.1827, 0.8173, 0.3223], ["O", "9b", 0.191, 0.809, 0.4862]], "relaxed_in": "r²SCAN+U (U = 1.7 eV on Mn and 2.7 eV on Mo)", "starting_structure": "a guess, made by putting other elements into another crystal's structure, with its cell estimated from like compounds, by learned potentials and a fit to DFT's volumes"}, "values": {"electron_mass_mₑ": 7.2, "electron_masses_by_direction_mₑ": {"in the ab plane": 5.1, "along c": 46}, "electron_density_of_states_mass_mₑ": 11, "effective_density_of_conduction_states_at_300_K_per_cm3": 9.3e+20, "distance_to_the_next_conduction_band_of_its_spin_eV": 0.01, "hole_mass_mₑ": 24, "hole_masses_by_direction_mₑ": {"in the ab plane": 17, "along c": "over 50"}, "hole_density_of_states_mass_mₑ": 13, "effective_density_of_valence_states_at_300_K_per_cm3": 1.2e+21, "distance_to_the_next_valence_band_of_its_spin_eV": 0.0}, "ground_state": {"method": "r²SCAN+U", "program": "dft", "energy_above_hull_meV_per_atom": 12, "magnetic_order": "antiferromagnetic"}, "notes_on_the_results": {"notes": ["Holes: 17.2 mₑ in the ab plane and 97 along c, with a harmonic mean of 23.6. Their density-of-states mass, with all bands and valleys, is 13.5 mₑ. At the edge's own wavevector, the next band of its spin lies 0.17 eV lower. Among the states within 0.1 eV of the edge, that vertical distance falls to zero.", "The magnetic cell is twice as large as the crystal's primitive cell. That folds the bands, so the next band can be the same one, brought from another wavevector."], "on_the_method": {"known_error": "We have no test on magnets or on bands as narrow as its electrons' and holes', whose masses depend strongly on the functional and the U, and whose real carriers often hop as small polarons."}}, "run_times": {"this_property": ["r²SCAN+U single point with band energies, 8 runs (40 atoms, 100 k-points, spin-polarised): from 2.5 min (bands at 1 k-point) to 25 min (bands at 160 k-points) on 16 vCPUs (Intel Xeon), summing to 1.8 h.", "BoltzTraP2, band interpolation and Boltzmann transport (40 atoms, 34 bands, 272 irreducible k-points): 10 s on 4 vCPUs (AMD EPYC).", "Together these used 30 vCPU-hours."]}}